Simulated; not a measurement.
{"formula": "CsKCa2Sb2", "space_group": "P4mm", "property": "band gap", "method": {"name": "HSE06, without phonons or spin–orbit coupling, but for the values that name the coupling", "program": "dft", "known_error": "In our tests on 150 semiconductors to which it gave 1 to 4 eV, HSE06 missed the measured gap by 0.3 eV on average, and was up to about 1 eV too narrow in ionic ones."}, "notes": ["HSE06's band edges were sought on its k-mesh, at points where the ground state's bands lie at or near their edges, and where its own levels pointed to a narrower gap. So a place that symmetry doesn't fix is usually taken from those bands, and is only rough.", "The change that spin–orbit coupling makes to the gap is from HSE06 made self-consistent with it.", "In our tests on 16 gaps under 4 eV, HSE06 with the coupling was 0.2 eV narrower than measured on average, and it can be 1 eV narrower in an ionic crystal.", "Coordinates of k are in the reciprocal axes of the conventional cell."], "structure": {"cell": {"a": 5.366, "c": 8.488}, "sites": [["Cs", "1a", 0, 0, 0], ["K", "1b", 0.5, 0.5, 0.2699], ["Ca", "2c", 0.5, 0, 0.6332], ["Sb", "1a", 0, 0, 0.4397], ["Sb", "1b", 0.5, 0.5, 0.8298]], "relaxed_in": "r²SCAN+rVV10", "starting_structure": "a calculated one from the Open Quantum Materials Database"}, "values": {"band_gap_eV": 2.13, "gap_type": "indirect, but nearly direct", "valence_top_at": "near k = (0.2, 0.2, 0)", "conduction_bottom_at": "M", "least_direct_gap_eV": 2.14, "least_direct_gap_at": "M", "band_gap_with_spin_orbit_eV": 2.04, "gap_type_with_spin_orbit": "indirect", "least_direct_gap_with_spin_orbit_eV": 2.08}, "ground_state": {"method": "r²SCAN+rVV10", "program": "dft", "energy_above_hull_meV_per_atom": 17, "band_gap_eV": 1.83, "band_gap_with_spin_orbit_eV": 1.78, "magnetic_order": "none"}, "run_times": {"this_property": ["HSE06 single point with band energies, 2 runs (6 atoms): 11 s (18 k-points, bands at 2 k-points) and 25 s (75 k-points, bands at 6 k-points) on 16 vCPUs (Intel Xeon).", "HSE06+SOC single point with band energies (6 atoms, 18 k-points, bands at 2 k-points): 43 s on 16 vCPUs (Intel Xeon).", "Together these used 21 vCPU-minutes."]}}